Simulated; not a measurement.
{"series": "Dopants on 0.781% of the Ge sites of Ge (3.4×10²⁰ cm⁻³)", "what_changes": "the dopant", "about": "These values are gathered from the members' own records, and the series may have further members that aren't given here. A pair of members is compared in the methods that have both. The methods disagree on it if two put it in opposite orders, each by more than any stated margin, and it's otherwise too close to tell if one is within that margin. Signs are counted likewise. A percentage is null where the mean size is within the margin. Agreement between methods doesn't show that they're right.", "quantities": [{"quantity": "free electrons for each dopant, with holes negative", "methods_and_checks": ["Plane-wave PAW calculations in VASP 6.6.1 (our patched build) of ordered supercells with the undoped lattice, on r²SCAN's structures (with rVV10 in a layered host), with no spin–orbit coupling. Our own script unfolds their bands onto the host's."], "members": [{"member": "Be", "note": "In r²SCAN and TASK the undoped host has a valley further into the gap than the edge that is followed.", "r²SCAN": -2.0, "TASK": -2.0, "LAK": -2.0}, {"member": "B", "note": "In r²SCAN and TASK the undoped host has a valley further into the gap than the edge that is followed.", "r²SCAN": -1.0, "TASK": -1.0, "LAK": -1.0}, {"member": "C", "note": "In r²SCAN, TASK and LAK other states lie between the host's edges, so the cell's own gap is narrower. In r²SCAN and TASK the undoped host has a valley further into the gap than the edge that is followed.", "r²SCAN": 0.0, "TASK": 0.0, "LAK": 0.0}, {"member": "N", "note": "In r²SCAN and TASK a band edge isn't well defined. In r²SCAN and TASK the undoped host has a valley further into the gap than the edge that is followed.", "r²SCAN": 0.0, "TASK": 0.0, "LAK": 0.0}, {"member": "O", "note": "It lowers its site's symmetry to the point group mm2. Another site or form lies close, and the other methods might prefer it. In r²SCAN, TASK and LAK its carriers are neither clearly free nor clearly bound. In r²SCAN and TASK a band edge isn't well defined. In LAK other states lie between the host's edges, so the cell's own gap is narrower. In r²SCAN and TASK the undoped host has a valley further into the gap than the edge that is followed."}, {"member": "Mg", "note": "In r²SCAN and TASK the undoped host has a valley further into the gap than the edge that is followed. In r²SCAN and TASK it mixes so much with the band that its mass is rough.", "r²SCAN": -2.0, "TASK": -2.0, "LAK": -2.0}, {"member": "Al", "note": "In r²SCAN and TASK the undoped host has a valley further into the gap than the edge that is followed.", "r²SCAN": -1.0, "TASK": -1.0, "LAK": -1.0}, {"member": "Si", "note": "In r²SCAN and TASK other states lie between the host's edges, so the cell's own gap is narrower. In HSE06, r²SCAN and TASK the undoped host has a valley further into the gap than the edge that is followed.", "HSE06": 0.0, "r²SCAN": 0.0, "TASK": 0.0, "LAK": 0.0}, {"member": "P", "note": "In HSE06, r²SCAN, TASK and LAK its effect on the Fermi level is uncertain. In HSE06, r²SCAN and TASK the undoped host has a valley further into the gap than the edge that is followed. In HSE06 and LAK it mixes so much with the band that its mass is rough.", "HSE06": 1.0, "r²SCAN": 1.0, "TASK": 1.0, "LAK": 1.0}, {"member": "S", "note": "In HSE06, r²SCAN, TASK and LAK its carriers are neither clearly free nor clearly bound. In HSE06 and LAK a band edge isn't well defined. In HSE06, r²SCAN and TASK the undoped host has a valley further into the gap than the edge that is followed."}, {"member": "Ti", "note": "In HSE06, r²SCAN, TASK and LAK other states lie between the host's edges, so the cell's own gap is narrower. In HSE06, r²SCAN and TASK the undoped host has a valley further into the gap than the edge that is followed.", "HSE06": 0.0, "r²SCAN": 0.0, "TASK": 0.0, "LAK": 0.0}, {"member": "V", "note": "In r²SCAN, TASK and LAK it has a moment. In r²SCAN and TASK the undoped host has a valley further into the gap than the edge that is followed.", "r²SCAN": -1.0, "TASK": -1.0, "LAK": -1.0}, {"member": "Zn", "note": "In r²SCAN and TASK the undoped host has a valley further into the gap than the edge that is followed. In r²SCAN, TASK and LAK it mixes so much with the band that its mass is rough.", "r²SCAN": -2.0, "TASK": -2.0, "LAK": -2.0}, {"member": "Ga", "note": "In r²SCAN and TASK the undoped host has a valley further into the gap than the edge that is followed.", "r²SCAN": -1.0, "TASK": -1.0, "LAK": -1.0}, {"member": "As", "note": "In HSE06, r²SCAN, TASK and LAK its effect on the Fermi level is uncertain. In HSE06, r²SCAN and TASK the undoped host has a valley further into the gap than the edge that is followed.", "HSE06": 1.0, "r²SCAN": 1.0, "TASK": 1.0, "LAK": 1.0}, {"member": "Se", "note": "In r²SCAN, TASK and LAK its carriers are neither clearly free nor clearly bound. In LAK a band edge isn't well defined. In r²SCAN and TASK the undoped host has a valley further into the gap than the edge that is followed."}, {"member": "Cd", "note": "In LAK its carriers are neither clearly free nor clearly bound. In LAK a band edge isn't well defined. In r²SCAN and TASK the undoped host has a valley further into the gap than the edge that is followed.", "r²SCAN": -2.0, "TASK": -2.0}, {"member": "In", "note": "In r²SCAN and TASK the undoped host has a valley further into the gap than the edge that is followed.", "r²SCAN": -1.0, "TASK": -1.0, "LAK": -1.0}, {"member": "Sn", "note": "In HSE06, r²SCAN and TASK other states lie between the host's edges, so the cell's own gap is narrower. In HSE06, r²SCAN and TASK the undoped host has a valley further into the gap than the edge that is followed.", "HSE06": 0.0, "r²SCAN": 0.0, "TASK": 0.0, "LAK": 0.0}, {"member": "Sb", "note": "In HSE06, r²SCAN and TASK the undoped host has a valley further into the gap than the edge that is followed.", "HSE06": 1.0, "r²SCAN": 1.0, "TASK": 1.0, "LAK": 1.0}, {"member": "Te", "note": "In r²SCAN, TASK and LAK its carriers are neither clearly free nor clearly bound. In HSE06 its free carriers couldn't be counted reliably. In HSE06, r²SCAN and TASK the undoped host has a valley further into the gap than the edge that is followed."}, {"member": "Tl", "note": "In r²SCAN and TASK the undoped host has a valley further into the gap than the edge that is followed.", "r²SCAN": -1.0, "TASK": -1.0, "LAK": -1.0}, {"member": "Pb", "note": "In HSE06, r²SCAN and TASK other states lie between the host's edges, so the cell's own gap is narrower. In HSE06, r²SCAN and TASK the undoped host has a valley further into the gap than the edge that is followed.", "HSE06": 0.0, "r²SCAN": 0.0, "TASK": 0.0, "LAK": 0.0}, {"member": "Bi", "note": "In HSE06, r²SCAN and TASK the undoped host has a valley further into the gap than the edge that is followed. In LAK it mixes so much with the band that its mass is rough.", "HSE06": 1.0, "r²SCAN": 1.0, "TASK": 1.0, "LAK": 1.0}], "agreement": {"margin": 0.15, "all methods": {"on_each_member's_sign": {"agree": 14, "disagree": 0, "too_close_to_tell": 6}, "on_each_pair's_order": {"agree": 148, "disagree": 0, "too_close_to_tell": 42}}, "TASK against r²SCAN": {"on_each_member's_sign": {"agree": 14, "disagree": 0, "too_close_to_tell": 6}, "on_each_pair's_order": {"agree": 148, "disagree": 0, "too_close_to_tell": 42}, "mean_difference": 0.0, "mean_absolute_difference_as_percent_of_the_mean_size": 0.0, "mean_absolute_difference_in_changes_between_members_as_percent_of_their_mean_size": 0.0}, "LAK against r²SCAN": {"on_each_member's_sign": {"agree": 13, "disagree": 0, "too_close_to_tell": 6}, "on_each_pair's_order": {"agree": 132, "disagree": 0, "too_close_to_tell": 39}, "mean_difference": 0.0, "mean_absolute_difference_as_percent_of_the_mean_size": 0.0, "mean_absolute_difference_in_changes_between_members_as_percent_of_their_mean_size": 0.0}, "HSE06 against r²SCAN": {"on_each_member's_sign": {"agree": 4, "disagree": 0, "too_close_to_tell": 4}, "on_each_pair's_order": {"agree": 16, "disagree": 0, "too_close_to_tell": 12}, "mean_difference": 0.0, "mean_absolute_difference_as_percent_of_the_mean_size": 0.0, "mean_absolute_difference_in_changes_between_members_as_percent_of_their_mean_size": 0.0}}}, {"quantity": "the gap between the cell's own filled and empty bands, at the undoped lattice, in eV", "methods_and_checks": ["Plane-wave PAW calculations in VASP 6.6.1 (our patched build) of ordered supercells with the undoped lattice, on r²SCAN's structures (with rVV10 in a layered host), with no spin–orbit coupling. Our own script unfolds their bands onto the host's. It's over the k-points that were run, and counts the dopant's own bands. It's negative where they overlap, and isn't given where the carriers are clearly free or a band is partly filled."], "members": [{"member": "Be", "note": "In r²SCAN and TASK the undoped host has a valley further into the gap than the edge that is followed."}, {"member": "B", "note": "In r²SCAN and TASK the undoped host has a valley further into the gap than the edge that is followed."}, {"member": "C", "note": "In r²SCAN, TASK and LAK other states lie between the host's edges, so the cell's own gap is narrower. In r²SCAN and TASK the undoped host has a valley further into the gap than the edge that is followed.", "r²SCAN": 0.012, "TASK": 0.273, "LAK": 0.313}, {"member": "N", "note": "In r²SCAN and TASK a band edge isn't well defined. In r²SCAN and TASK the undoped host has a valley further into the gap than the edge that is followed."}, {"member": "O", "note": "It lowers its site's symmetry to the point group mm2. Another site or form lies close, and the other methods might prefer it. In r²SCAN, TASK and LAK its carriers are neither clearly free nor clearly bound. In r²SCAN and TASK a band edge isn't well defined. In LAK other states lie between the host's edges, so the cell's own gap is narrower. In r²SCAN and TASK the undoped host has a valley further into the gap than the edge that is followed.", "r²SCAN": -0.079, "TASK": -0.028, "LAK": 0.043}, {"member": "Mg", "note": "In r²SCAN and TASK the undoped host has a valley further into the gap than the edge that is followed. In r²SCAN and TASK it mixes so much with the band that its mass is rough."}, {"member": "Al", "note": "In r²SCAN and TASK the undoped host has a valley further into the gap than the edge that is followed."}, {"member": "Si", "note": "In r²SCAN and TASK other states lie between the host's edges, so the cell's own gap is narrower. In HSE06, r²SCAN and TASK the undoped host has a valley further into the gap than the edge that is followed.", "HSE06": 0.709, "r²SCAN": 0.401, "TASK": 0.726, "LAK": 0.755}, {"member": "P", "note": "In HSE06, r²SCAN, TASK and LAK its effect on the Fermi level is uncertain. In HSE06, r²SCAN and TASK the undoped host has a valley further into the gap than the edge that is followed. In HSE06 and LAK it mixes so much with the band that its mass is rough."}, {"member": "S", "note": "In HSE06, r²SCAN, TASK and LAK its carriers are neither clearly free nor clearly bound. In HSE06 and LAK a band edge isn't well defined. In HSE06, r²SCAN and TASK the undoped host has a valley further into the gap than the edge that is followed."}, {"member": "Ti", "note": "In HSE06, r²SCAN, TASK and LAK other states lie between the host's edges, so the cell's own gap is narrower. In HSE06, r²SCAN and TASK the undoped host has a valley further into the gap than the edge that is followed.", "HSE06": 0.777, "r²SCAN": 0.479, "TASK": 0.738, "LAK": 0.684}, {"member": "V", "note": "In r²SCAN, TASK and LAK it has a moment. In r²SCAN and TASK the undoped host has a valley further into the gap than the edge that is followed."}, {"member": "Zn", "note": "In r²SCAN and TASK the undoped host has a valley further into the gap than the edge that is followed. In r²SCAN, TASK and LAK it mixes so much with the band that its mass is rough."}, {"member": "Ga", "note": "In r²SCAN and TASK the undoped host has a valley further into the gap than the edge that is followed."}, {"member": "As", "note": "In HSE06, r²SCAN, TASK and LAK its effect on the Fermi level is uncertain. In HSE06, r²SCAN and TASK the undoped host has a valley further into the gap than the edge that is followed."}, {"member": "Se", "note": "In r²SCAN, TASK and LAK its carriers are neither clearly free nor clearly bound. In LAK a band edge isn't well defined. In r²SCAN and TASK the undoped host has a valley further into the gap than the edge that is followed."}, {"member": "Cd", "note": "In LAK its carriers are neither clearly free nor clearly bound. In LAK a band edge isn't well defined. In r²SCAN and TASK the undoped host has a valley further into the gap than the edge that is followed."}, {"member": "In", "note": "In r²SCAN and TASK the undoped host has a valley further into the gap than the edge that is followed."}, {"member": "Sn", "note": "In HSE06, r²SCAN and TASK other states lie between the host's edges, so the cell's own gap is narrower. In HSE06, r²SCAN and TASK the undoped host has a valley further into the gap than the edge that is followed.", "HSE06": 0.683, "r²SCAN": 0.377, "TASK": 0.699, "LAK": 0.74}, {"member": "Sb", "note": "In HSE06, r²SCAN and TASK the undoped host has a valley further into the gap than the edge that is followed."}, {"member": "Te", "note": "In r²SCAN, TASK and LAK its carriers are neither clearly free nor clearly bound. In HSE06 its free carriers couldn't be counted reliably. In HSE06, r²SCAN and TASK the undoped host has a valley further into the gap than the edge that is followed."}, {"member": "Tl", "note": "In r²SCAN and TASK the undoped host has a valley further into the gap than the edge that is followed."}, {"member": "Pb", "note": "In HSE06, r²SCAN and TASK other states lie between the host's edges, so the cell's own gap is narrower. In HSE06, r²SCAN and TASK the undoped host has a valley further into the gap than the edge that is followed.", "HSE06": 0.664, "r²SCAN": 0.359, "TASK": 0.679, "LAK": 0.717}, {"member": "Bi", "note": "In HSE06, r²SCAN and TASK the undoped host has a valley further into the gap than the edge that is followed. In LAK it mixes so much with the band that its mass is rough."}], "agreement": {"margin": 0.01, "all methods": {"on_each_member's_sign": {"agree": 5, "disagree": 1}, "on_each_pair's_order": {"agree": 12, "disagree": 3}}, "TASK against r²SCAN": {"on_each_member's_sign": {"agree": 6, "disagree": 0}, "on_each_pair's_order": {"agree": 15, "disagree": 0}, "mean_difference": 0.256, "mean_absolute_difference_as_percent_of_the_mean_size": 90.1, "mean_absolute_difference_in_changes_between_members_as_percent_of_their_mean_size": 40.7}, "LAK against r²SCAN": {"on_each_member's_sign": {"agree": 5, "disagree": 1}, "on_each_pair's_order": {"agree": 12, "disagree": 3}, "mean_difference": 0.284, "mean_absolute_difference_as_percent_of_the_mean_size": 99.8, "mean_absolute_difference_in_changes_between_members_as_percent_of_their_mean_size": 43.2}, "HSE06 against r²SCAN": {"on_each_member's_sign": {"agree": 4, "disagree": 0}, "on_each_pair's_order": {"agree": 6, "disagree": 0}, "mean_difference": 0.304, "mean_absolute_difference_as_percent_of_the_mean_size": 75.3, "mean_absolute_difference_in_changes_between_members_as_percent_of_their_mean_size": 8.1}}}, {"quantity": "the change in the gap between the host's band edges, at the undoped lattice, in eV", "methods_and_checks": ["Plane-wave PAW calculations in VASP 6.6.1 (our patched build) of ordered supercells with the undoped lattice, on r²SCAN's structures (with rVV10 in a layered host), with no spin–orbit coupling. Our own script unfolds their bands onto the host's. None of these functionals has the carriers' dynamical screening, which narrows a real doped crystal's gap, and only the hybrid has part of their exchange. The gap's narrowing by carriers missed our check: for Si in β-Ga₂O₃ and Zn in GaAs, HSE06 gave only about 12% of that inferred from measurements, and the meta-GGAs about 5%. It missed our check on the differences between one host's dopants. The array's shape matters. For 147 dopants in two shapes of cell, scaled to one concentration, r²SCAN's change of gap differed by a median of 0.012 eV (28% of it), and for one in ten by over 0.04 eV, or more than its own size. The edges are the host's own, at Γ and at L, and each is the mean of any states that the dopant splits, at one k-point of the cell. Its own states, a split-off one or another valley may lie further into the gap."], "members": [{"member": "Be", "note": "In r²SCAN and TASK the undoped host has a valley further into the gap than the edge that is followed.", "r²SCAN": -0.036, "TASK": -0.044, "LAK": -0.049}, {"member": "B", "note": "In r²SCAN and TASK the undoped host has a valley further into the gap than the edge that is followed.", "r²SCAN": -0.015, "TASK": -0.021, "LAK": -0.019}, {"member": "C", "note": "In r²SCAN, TASK and LAK other states lie between the host's edges, so the cell's own gap is narrower. In r²SCAN and TASK the undoped host has a valley further into the gap than the edge that is followed.", "r²SCAN": -0.048, "TASK": -0.06, "LAK": -0.049}, {"member": "N", "note": "In r²SCAN and TASK a band edge isn't well defined. In r²SCAN and TASK the undoped host has a valley further into the gap than the edge that is followed.", "LAK": 0.024}, {"member": "O", "note": "It lowers its site's symmetry to the point group mm2. Another site or form lies close, and the other methods might prefer it. In r²SCAN, TASK and LAK its carriers are neither clearly free nor clearly bound. In r²SCAN and TASK a band edge isn't well defined. In LAK other states lie between the host's edges, so the cell's own gap is narrower. In r²SCAN and TASK the undoped host has a valley further into the gap than the edge that is followed.", "LAK": 0.085}, {"member": "Mg", "note": "In r²SCAN and TASK the undoped host has a valley further into the gap than the edge that is followed. In r²SCAN and TASK it mixes so much with the band that its mass is rough.", "r²SCAN": -0.1, "TASK": -0.11, "LAK": -0.117}, {"member": "Al", "note": "In r²SCAN and TASK the undoped host has a valley further into the gap than the edge that is followed.", "r²SCAN": -0.012, "TASK": -0.014, "LAK": -0.017}, {"member": "Si", "note": "In r²SCAN and TASK other states lie between the host's edges, so the cell's own gap is narrower. In HSE06, r²SCAN and TASK the undoped host has a valley further into the gap than the edge that is followed.", "HSE06": 0.006, "r²SCAN": 0.006, "TASK": 0.006, "LAK": 0.006}, {"member": "P", "note": "In HSE06, r²SCAN, TASK and LAK its effect on the Fermi level is uncertain. In HSE06, r²SCAN and TASK the undoped host has a valley further into the gap than the edge that is followed. In HSE06 and LAK it mixes so much with the band that its mass is rough.", "HSE06": -0.037, "r²SCAN": -0.026, "TASK": -0.031, "LAK": -0.029}, {"member": "S", "note": "In HSE06, r²SCAN, TASK and LAK its carriers are neither clearly free nor clearly bound. In HSE06 and LAK a band edge isn't well defined. In HSE06, r²SCAN and TASK the undoped host has a valley further into the gap than the edge that is followed.", "r²SCAN": -0.026, "TASK": -0.034}, {"member": "Ti", "note": "In HSE06, r²SCAN, TASK and LAK other states lie between the host's edges, so the cell's own gap is narrower. In HSE06, r²SCAN and TASK the undoped host has a valley further into the gap than the edge that is followed.", "HSE06": 0.103, "r²SCAN": 0.11, "TASK": 0.107, "LAK": 0.099}, {"member": "V", "note": "In r²SCAN, TASK and LAK it has a moment. In r²SCAN and TASK the undoped host has a valley further into the gap than the edge that is followed.", "r²SCAN": 0.09, "TASK": 0.08, "LAK": 0.074}, {"member": "Zn", "note": "In r²SCAN and TASK the undoped host has a valley further into the gap than the edge that is followed. In r²SCAN, TASK and LAK it mixes so much with the band that its mass is rough.", "r²SCAN": -0.086, "TASK": -0.097, "LAK": -0.104}, {"member": "Ga", "note": "In r²SCAN and TASK the undoped host has a valley further into the gap than the edge that is followed.", "r²SCAN": -0.021, "TASK": -0.025, "LAK": -0.027}, {"member": "As", "note": "In HSE06, r²SCAN, TASK and LAK its effect on the Fermi level is uncertain. In HSE06, r²SCAN and TASK the undoped host has a valley further into the gap than the edge that is followed.", "HSE06": -0.035, "r²SCAN": -0.023, "TASK": -0.026, "LAK": -0.025}, {"member": "Se", "note": "In r²SCAN, TASK and LAK its carriers are neither clearly free nor clearly bound. In LAK a band edge isn't well defined. In r²SCAN and TASK the undoped host has a valley further into the gap than the edge that is followed.", "r²SCAN": -0.025, "TASK": -0.031}, {"member": "Cd", "note": "In LAK its carriers are neither clearly free nor clearly bound. In LAK a band edge isn't well defined. In r²SCAN and TASK the undoped host has a valley further into the gap than the edge that is followed.", "r²SCAN": -0.16, "TASK": -0.178}, {"member": "In", "note": "In r²SCAN and TASK the undoped host has a valley further into the gap than the edge that is followed.", "r²SCAN": -0.052, "TASK": -0.059, "LAK": -0.062}, {"member": "Sn", "note": "In HSE06, r²SCAN and TASK other states lie between the host's edges, so the cell's own gap is narrower. In HSE06, r²SCAN and TASK the undoped host has a valley further into the gap than the edge that is followed.", "HSE06": -0.002, "r²SCAN": -0.003, "TASK": -0.005, "LAK": -0.004}, {"member": "Sb", "note": "In HSE06, r²SCAN and TASK the undoped host has a valley further into the gap than the edge that is followed.", "HSE06": -0.015, "r²SCAN": -0.003, "TASK": -0.007, "LAK": -0.008}, {"member": "Te", "note": "In r²SCAN, TASK and LAK its carriers are neither clearly free nor clearly bound. In HSE06 its free carriers couldn't be counted reliably. In HSE06, r²SCAN and TASK the undoped host has a valley further into the gap than the edge that is followed.", "HSE06": -0.05, "r²SCAN": -0.022, "TASK": -0.031, "LAK": -0.031}, {"member": "Tl", "note": "In r²SCAN and TASK the undoped host has a valley further into the gap than the edge that is followed.", "r²SCAN": -0.079, "TASK": -0.09, "LAK": -0.097}, {"member": "Pb", "note": "In HSE06, r²SCAN and TASK other states lie between the host's edges, so the cell's own gap is narrower. In HSE06, r²SCAN and TASK the undoped host has a valley further into the gap than the edge that is followed.", "HSE06": -0.021, "r²SCAN": -0.021, "TASK": -0.026, "LAK": -0.027}, {"member": "Bi", "note": "In HSE06, r²SCAN and TASK the undoped host has a valley further into the gap than the edge that is followed. In LAK it mixes so much with the band that its mass is rough.", "HSE06": -0.037, "r²SCAN": -0.024, "TASK": -0.034, "LAK": -0.033}], "agreement": {"margin": 0.01, "all methods": {"on_each_member's_sign": {"agree": 19, "disagree": 0, "too_close_to_tell": 3}, "on_each_pair's_order": {"agree": 179, "disagree": 0, "too_close_to_tell": 52}}, "TASK against r²SCAN": {"on_each_member's_sign": {"agree": 19, "disagree": 0, "too_close_to_tell": 3}, "on_each_pair's_order": {"agree": 182, "disagree": 0, "too_close_to_tell": 49}, "mean_difference": -0.007, "mean_absolute_difference_as_percent_of_the_mean_size": 15.6, "mean_absolute_difference_in_changes_between_members_as_percent_of_their_mean_size": 8.3}, "LAK against r²SCAN": {"on_each_member's_sign": {"agree": 16, "disagree": 0, "too_close_to_tell": 3}, "on_each_pair's_order": {"agree": 136, "disagree": 0, "too_close_to_tell": 35}, "mean_difference": -0.00811, "mean_absolute_difference_as_percent_of_the_mean_size": 19.8, "mean_absolute_difference_in_changes_between_members_as_percent_of_their_mean_size": 13.1}, "HSE06 against r²SCAN": {"on_each_member's_sign": {"agree": 6, "disagree": 0, "too_close_to_tell": 3}, "on_each_pair's_order": {"agree": 22, "disagree": 0, "too_close_to_tell": 14}, "mean_difference": -0.00911, "mean_absolute_difference_as_percent_of_the_mean_size": 35.3, "mean_absolute_difference_in_changes_between_members_as_percent_of_their_mean_size": 26.6}}}, {"quantity": "the change in the gap once the lattice is free, in eV", "methods_and_checks": ["Plane-wave PAW calculations in VASP 6.6.1 (our patched build) of ordered supercells with the undoped lattice, on r²SCAN's structures (with rVV10 in a layered host), with no spin–orbit coupling. Our own script unfolds their bands onto the host's. None of these functionals has the carriers' dynamical screening, which narrows a real doped crystal's gap, and only the hybrid has part of their exchange. The gap's narrowing by carriers missed our check: for Si in β-Ga₂O₃ and Zn in GaAs, HSE06 gave only about 12% of that inferred from measurements, and the meta-GGAs about 5%. It missed our check on the differences between one host's dopants. The array's shape matters. For 147 dopants in two shapes of cell, scaled to one concentration, r²SCAN's change of gap differed by a median of 0.012 eV (28% of it), and for one in ten by over 0.04 eV, or more than its own size. The edges are the host's own, at Γ and at L, and each is the mean of any states that the dopant splits, at one k-point of the cell. Its own states, a split-off one or another valley may lie further into the gap. To that is added the undoped host's change of gap, in r²SCAN, under the strain that would free the doped cell."], "members": [{"member": "Be", "note": "In r²SCAN and TASK the undoped host has a valley further into the gap than the edge that is followed.", "r²SCAN": -0.023, "TASK": -0.031, "LAK": -0.036}, {"member": "B", "note": "In r²SCAN and TASK the undoped host has a valley further into the gap than the edge that is followed.", "r²SCAN": 0.011, "TASK": 0.005, "LAK": 0.007}, {"member": "C", "note": "In r²SCAN, TASK and LAK other states lie between the host's edges, so the cell's own gap is narrower. In r²SCAN and TASK the undoped host has a valley further into the gap than the edge that is followed.", "r²SCAN": -0.018, "TASK": -0.031, "LAK": -0.02}, {"member": "N", "note": "In r²SCAN and TASK a band edge isn't well defined. In r²SCAN and TASK the undoped host has a valley further into the gap than the edge that is followed.", "LAK": 0.048}, {"member": "O", "note": "It lowers its site's symmetry to the point group mm2. Another site or form lies close, and the other methods might prefer it. In r²SCAN, TASK and LAK its carriers are neither clearly free nor clearly bound. In r²SCAN and TASK a band edge isn't well defined. In LAK other states lie between the host's edges, so the cell's own gap is narrower. In r²SCAN and TASK the undoped host has a valley further into the gap than the edge that is followed.", "LAK": 0.098}, {"member": "Mg", "note": "In r²SCAN and TASK the undoped host has a valley further into the gap than the edge that is followed. In r²SCAN and TASK it mixes so much with the band that its mass is rough.", "r²SCAN": -0.111, "TASK": -0.121, "LAK": -0.128}, {"member": "Al", "note": "In r²SCAN and TASK the undoped host has a valley further into the gap than the edge that is followed.", "r²SCAN": -0.014, "TASK": -0.016, "LAK": -0.019}, {"member": "Si", "note": "In r²SCAN and TASK other states lie between the host's edges, so the cell's own gap is narrower. In HSE06, r²SCAN and TASK the undoped host has a valley further into the gap than the edge that is followed.", "HSE06": 0.01, "r²SCAN": 0.009, "TASK": 0.009, "LAK": 0.01}, {"member": "P", "note": "In HSE06, r²SCAN, TASK and LAK its effect on the Fermi level is uncertain. In HSE06, r²SCAN and TASK the undoped host has a valley further into the gap than the edge that is followed. In HSE06 and LAK it mixes so much with the band that its mass is rough.", "HSE06": -0.041, "r²SCAN": -0.029, "TASK": -0.035, "LAK": -0.033}, {"member": "S", "note": "In HSE06, r²SCAN, TASK and LAK its carriers are neither clearly free nor clearly bound. In HSE06 and LAK a band edge isn't well defined. In HSE06, r²SCAN and TASK the undoped host has a valley further into the gap than the edge that is followed.", "r²SCAN": -0.036, "TASK": -0.043}, {"member": "Ti", "note": "In HSE06, r²SCAN, TASK and LAK other states lie between the host's edges, so the cell's own gap is narrower. In HSE06, r²SCAN and TASK the undoped host has a valley further into the gap than the edge that is followed.", "HSE06": 0.094, "r²SCAN": 0.102, "TASK": 0.099, "LAK": 0.09}, {"member": "V", "note": "In r²SCAN, TASK and LAK it has a moment. In r²SCAN and TASK the undoped host has a valley further into the gap than the edge that is followed.", "r²SCAN": 0.086, "TASK": 0.075, "LAK": 0.069}, {"member": "Zn", "note": "In r²SCAN and TASK the undoped host has a valley further into the gap than the edge that is followed. In r²SCAN, TASK and LAK it mixes so much with the band that its mass is rough.", "r²SCAN": -0.086, "TASK": -0.096, "LAK": -0.104}, {"member": "Ga", "note": "In r²SCAN and TASK the undoped host has a valley further into the gap than the edge that is followed.", "r²SCAN": -0.022, "TASK": -0.025, "LAK": -0.027}, {"member": "As", "note": "In HSE06, r²SCAN, TASK and LAK its effect on the Fermi level is uncertain. In HSE06, r²SCAN and TASK the undoped host has a valley further into the gap than the edge that is followed.", "HSE06": -0.045, "r²SCAN": -0.033, "TASK": -0.036, "LAK": -0.035}, {"member": "Se", "note": "In r²SCAN, TASK and LAK its carriers are neither clearly free nor clearly bound. In LAK a band edge isn't well defined. In r²SCAN and TASK the undoped host has a valley further into the gap than the edge that is followed.", "r²SCAN": -0.041, "TASK": -0.047}, {"member": "Cd", "note": "In LAK its carriers are neither clearly free nor clearly bound. In LAK a band edge isn't well defined. In r²SCAN and TASK the undoped host has a valley further into the gap than the edge that is followed.", "r²SCAN": -0.171, "TASK": -0.19}, {"member": "In", "note": "In r²SCAN and TASK the undoped host has a valley further into the gap than the edge that is followed.", "r²SCAN": -0.064, "TASK": -0.072, "LAK": -0.075}, {"member": "Sn", "note": "In HSE06, r²SCAN and TASK other states lie between the host's edges, so the cell's own gap is narrower. In HSE06, r²SCAN and TASK the undoped host has a valley further into the gap than the edge that is followed.", "HSE06": -0.015, "r²SCAN": -0.016, "TASK": -0.018, "LAK": -0.017}, {"member": "Sb", "note": "In HSE06, r²SCAN and TASK the undoped host has a valley further into the gap than the edge that is followed.", "HSE06": -0.037, "r²SCAN": -0.026, "TASK": -0.03, "LAK": -0.031}, {"member": "Te", "note": "In r²SCAN, TASK and LAK its carriers are neither clearly free nor clearly bound. In HSE06 its free carriers couldn't be counted reliably. In HSE06, r²SCAN and TASK the undoped host has a valley further into the gap than the edge that is followed.", "HSE06": -0.079, "r²SCAN": -0.051, "TASK": -0.06, "LAK": -0.06}, {"member": "Tl", "note": "In r²SCAN and TASK the undoped host has a valley further into the gap than the edge that is followed.", "r²SCAN": -0.094, "TASK": -0.106, "LAK": -0.112}, {"member": "Pb", "note": "In HSE06, r²SCAN and TASK other states lie between the host's edges, so the cell's own gap is narrower. In HSE06, r²SCAN and TASK the undoped host has a valley further into the gap than the edge that is followed.", "HSE06": -0.039, "r²SCAN": -0.039, "TASK": -0.044, "LAK": -0.044}, {"member": "Bi", "note": "In HSE06, r²SCAN and TASK the undoped host has a valley further into the gap than the edge that is followed. In LAK it mixes so much with the band that its mass is rough.", "HSE06": -0.064, "r²SCAN": -0.052, "TASK": -0.062, "LAK": -0.061}], "agreement": {"margin": 0.01, "all methods": {"on_each_member's_sign": {"agree": 20, "disagree": 0, "too_close_to_tell": 2}, "on_each_pair's_order": {"agree": 192, "disagree": 0, "too_close_to_tell": 39}}, "TASK against r²SCAN": {"on_each_member's_sign": {"agree": 20, "disagree": 0, "too_close_to_tell": 2}, "on_each_pair's_order": {"agree": 195, "disagree": 0, "too_close_to_tell": 36}, "mean_difference": -0.00714, "mean_absolute_difference_as_percent_of_the_mean_size": 13.8, "mean_absolute_difference_in_changes_between_members_as_percent_of_their_mean_size": 8.2}, "LAK against r²SCAN": {"on_each_member's_sign": {"agree": 17, "disagree": 0, "too_close_to_tell": 2}, "on_each_pair's_order": {"agree": 144, "disagree": 0, "too_close_to_tell": 27}, "mean_difference": -0.00821, "mean_absolute_difference_as_percent_of_the_mean_size": 17.8, "mean_absolute_difference_in_changes_between_members_as_percent_of_their_mean_size": 12.4}, "HSE06 against r²SCAN": {"on_each_member's_sign": {"agree": 8, "disagree": 0, "too_close_to_tell": 1}, "on_each_pair's_order": {"agree": 28, "disagree": 0, "too_close_to_tell": 8}, "mean_difference": -0.009, "mean_absolute_difference_as_percent_of_the_mean_size": 23.8, "mean_absolute_difference_in_changes_between_members_as_percent_of_their_mean_size": 21.6}}}, {"quantity": "the Fermi level's depth into the valence band, in eV", "methods_and_checks": ["Plane-wave PAW calculations in VASP 6.6.1 (our patched build) of ordered supercells with the undoped lattice, on r²SCAN's structures (with rVV10 in a layered host), with no spin–orbit coupling. Our own script unfolds their bands onto the host's. The rise of the absorption edge, or of the Fermi level over the valence edge, missed our check: for 10 donors in oxides and GaN, HSE06's was always above the measured one, by a median of 0.24 eV, or 82%, and the meta-GGAs' by 0.23 to 0.29 eV. It had the right order in 39 of the 41 pairs of one lab's samples that differ by over 0.05 eV. Between two shapes of cell, for 120 donors and acceptors in r²SCAN, the dopant's effect on the Fermi level differed by a median of 0.006 eV (2% of its depth), and for one in ten by over 0.04 eV (9%). Its effect on the mass differed by under 4% of the mass for nine in ten."], "members": [{"member": "Be", "note": "In r²SCAN and TASK the undoped host has a valley further into the gap than the edge that is followed.", "r²SCAN": 0.314, "TASK": 0.345, "LAK": 0.306}, {"member": "B", "note": "In r²SCAN and TASK the undoped host has a valley further into the gap than the edge that is followed.", "r²SCAN": 0.212, "TASK": 0.233, "LAK": 0.206}, {"member": "Mg", "note": "In r²SCAN and TASK the undoped host has a valley further into the gap than the edge that is followed. In r²SCAN and TASK it mixes so much with the band that its mass is rough.", "r²SCAN": 0.254, "TASK": 0.278}, {"member": "Al", "note": "In r²SCAN and TASK the undoped host has a valley further into the gap than the edge that is followed.", "r²SCAN": 0.21, "TASK": 0.231, "LAK": 0.205}, {"member": "V", "note": "In r²SCAN, TASK and LAK it has a moment. In r²SCAN and TASK the undoped host has a valley further into the gap than the edge that is followed.", "r²SCAN": 0.177, "TASK": 0.194, "LAK": 0.175}, {"member": "Zn", "note": "In r²SCAN and TASK the undoped host has a valley further into the gap than the edge that is followed. In r²SCAN, TASK and LAK it mixes so much with the band that its mass is rough.", "r²SCAN": 0.291, "TASK": 0.318, "LAK": 0.276}, {"member": "Ga", "note": "In r²SCAN and TASK the undoped host has a valley further into the gap than the edge that is followed.", "r²SCAN": 0.212, "TASK": 0.233, "LAK": 0.206}, {"member": "In", "note": "In r²SCAN and TASK the undoped host has a valley further into the gap than the edge that is followed.", "r²SCAN": 0.208, "TASK": 0.228, "LAK": 0.201}, {"member": "Tl", "note": "In r²SCAN and TASK the undoped host has a valley further into the gap than the edge that is followed.", "r²SCAN": 0.206, "TASK": 0.224, "LAK": 0.198}], "agreement": {"margin": 0.03, "all methods": {"on_each_member's_sign": {"agree": 9, "disagree": 0}, "on_each_pair's_order": {"agree": 22, "disagree": 0, "too_close_to_tell": 14}}, "TASK against r²SCAN": {"on_each_member's_sign": {"agree": 9, "disagree": 0}, "on_each_pair's_order": {"agree": 24, "disagree": 0, "too_close_to_tell": 12}, "mean_difference": 0.0222, "mean_absolute_difference_as_percent_of_the_mean_size": 9.6, "mean_absolute_difference_in_changes_between_members_as_percent_of_their_mean_size": 10.1}, "LAK against r²SCAN": {"on_each_member's_sign": {"agree": 8, "disagree": 0}, "on_each_pair's_order": {"agree": 14, "disagree": 0, "too_close_to_tell": 14}, "mean_difference": -0.00712, "mean_absolute_difference_as_percent_of_the_mean_size": 3.1, "mean_absolute_difference_in_changes_between_members_as_percent_of_their_mean_size": 8.1}}}, {"quantity": "the holes' optical mass, in free electron masses", "methods_and_checks": ["Plane-wave PAW calculations in VASP 6.6.1 (our patched build) of ordered supercells with the undoped lattice, on r²SCAN's structures (with rVV10 in a layered host), with no spin–orbit coupling. Our own script unfolds their bands onto the host's. The masses missed our check against measured plasma energies: for 10 pairs of host and dopant, HSE06's median error was 32%, and the meta-GGAs' 19 to 34%. In HSE06, Mo in In₂O₃ got no mass, and counts as a miss. P in Ge was within 1%, Sn in In₂O₃ about 10% too light, C in GaAs 45% too heavy, and Nb in SrTiO₃ 65% too light. Two labs' masses for Al in ZnO themselves differ by a factor of 1.8. Between two shapes of cell, for 120 donors and acceptors in r²SCAN, the dopant's effect on the Fermi level differed by a median of 0.006 eV (2% of its depth), and for one in ten by over 0.04 eV (9%). Its effect on the mass differed by under 4% of the mass for nine in ten."], "members": [{"member": "Be", "note": "In r²SCAN and TASK the undoped host has a valley further into the gap than the edge that is followed.", "r²SCAN": 0.284, "TASK": 0.265, "LAK": 0.295}, {"member": "B", "note": "In r²SCAN and TASK the undoped host has a valley further into the gap than the edge that is followed.", "r²SCAN": 0.262, "TASK": 0.245, "LAK": 0.274}, {"member": "Mg", "note": "In r²SCAN and TASK the undoped host has a valley further into the gap than the edge that is followed. In r²SCAN and TASK it mixes so much with the band that its mass is rough.", "r²SCAN": 0.336, "TASK": 0.32}, {"member": "Al", "note": "In r²SCAN and TASK the undoped host has a valley further into the gap than the edge that is followed.", "r²SCAN": 0.263, "TASK": 0.246, "LAK": 0.276}, {"member": "V", "note": "In r²SCAN, TASK and LAK it has a moment. In r²SCAN and TASK the undoped host has a valley further into the gap than the edge that is followed.", "r²SCAN": 0.301, "TASK": 0.284, "LAK": 0.314}, {"member": "Zn", "note": "In r²SCAN and TASK the undoped host has a valley further into the gap than the edge that is followed. In r²SCAN, TASK and LAK it mixes so much with the band that its mass is rough.", "r²SCAN": 0.296, "TASK": 0.278, "LAK": 0.313}, {"member": "Ga", "note": "In r²SCAN and TASK the undoped host has a valley further into the gap than the edge that is followed.", "r²SCAN": 0.261, "TASK": 0.245, "LAK": 0.274}, {"member": "In", "note": "In r²SCAN and TASK the undoped host has a valley further into the gap than the edge that is followed.", "r²SCAN": 0.267, "TASK": 0.25, "LAK": 0.282}, {"member": "Tl", "note": "In r²SCAN and TASK the undoped host has a valley further into the gap than the edge that is followed.", "r²SCAN": 0.27, "TASK": 0.254, "LAK": 0.288}], "agreement": {"margin": 0.03, "all methods": {"on_each_member's_sign": {"agree": 9, "disagree": 0}, "on_each_pair's_order": {"agree": 15, "disagree": 0, "too_close_to_tell": 21}}, "TASK against r²SCAN": {"on_each_member's_sign": {"agree": 9, "disagree": 0}, "on_each_pair's_order": {"agree": 15, "disagree": 0, "too_close_to_tell": 21}, "mean_difference": -0.017, "mean_absolute_difference_as_percent_of_the_mean_size": 6.0, "mean_absolute_difference_in_changes_between_members_as_percent_of_their_mean_size": null}, "LAK against r²SCAN": {"on_each_member's_sign": {"agree": 8, "disagree": 0}, "on_each_pair's_order": {"agree": 7, "disagree": 0, "too_close_to_tell": 21}, "mean_difference": 0.014, "mean_absolute_difference_as_percent_of_the_mean_size": 5.1, "mean_absolute_difference_in_changes_between_members_as_percent_of_their_mean_size": null}}}, {"quantity": "the holes' optical mass over that of the undoped host's rigid bands with as many, less one, in %", "methods_and_checks": ["Plane-wave PAW calculations in VASP 6.6.1 (our patched build) of ordered supercells with the undoped lattice, on r²SCAN's structures (with rVV10 in a layered host), with no spin–orbit coupling. Our own script unfolds their bands onto the host's. Between two shapes of cell, for 120 donors and acceptors in r²SCAN, the dopant's effect on the Fermi level differed by a median of 0.006 eV (2% of its depth), and for one in ten by over 0.04 eV (9%). Its effect on the mass differed by under 4% of the mass for nine in ten."], "members": [{"member": "Be", "note": "In r²SCAN and TASK the undoped host has a valley further into the gap than the edge that is followed.", "r²SCAN": 1.0, "TASK": 1.0, "LAK": 1.0}, {"member": "B", "note": "In r²SCAN and TASK the undoped host has a valley further into the gap than the edge that is followed.", "r²SCAN": 1.0, "TASK": 1.0, "LAK": 1.0}, {"member": "Mg", "note": "In r²SCAN and TASK the undoped host has a valley further into the gap than the edge that is followed. In r²SCAN and TASK it mixes so much with the band that its mass is rough.", "r²SCAN": 19.0, "TASK": 22.0}, {"member": "Al", "note": "In r²SCAN and TASK the undoped host has a valley further into the gap than the edge that is followed.", "r²SCAN": 1.0, "TASK": 1.0, "LAK": 1.0}, {"member": "V", "note": "In r²SCAN, TASK and LAK it has a moment. In r²SCAN and TASK the undoped host has a valley further into the gap than the edge that is followed.", "r²SCAN": 16.0, "TASK": 17.0, "LAK": 15.0}, {"member": "Zn", "note": "In r²SCAN and TASK the undoped host has a valley further into the gap than the edge that is followed. In r²SCAN, TASK and LAK it mixes so much with the band that its mass is rough.", "r²SCAN": 5.0, "TASK": 6.0, "LAK": 8.0}, {"member": "Ga", "note": "In r²SCAN and TASK the undoped host has a valley further into the gap than the edge that is followed.", "r²SCAN": 1.0, "TASK": 1.0, "LAK": 1.0}, {"member": "In", "note": "In r²SCAN and TASK the undoped host has a valley further into the gap than the edge that is followed.", "r²SCAN": 3.0, "TASK": 3.0, "LAK": 4.0}, {"member": "Tl", "note": "In r²SCAN and TASK the undoped host has a valley further into the gap than the edge that is followed.", "r²SCAN": 4.0, "TASK": 5.0, "LAK": 6.0}], "agreement": {"margin": 8.0, "all methods": {"on_each_member's_sign": {"agree": 2, "disagree": 0, "too_close_to_tell": 7}, "on_each_pair's_order": {"agree": 13, "disagree": 0, "too_close_to_tell": 23}}, "TASK against r²SCAN": {"on_each_member's_sign": {"agree": 2, "disagree": 0, "too_close_to_tell": 7}, "on_each_pair's_order": {"agree": 14, "disagree": 0, "too_close_to_tell": 22}, "mean_difference": 0.667, "mean_absolute_difference_as_percent_of_the_mean_size": null, "mean_absolute_difference_in_changes_between_members_as_percent_of_their_mean_size": null}, "LAK against r²SCAN": {"on_each_member's_sign": {"agree": 1, "disagree": 0, "too_close_to_tell": 7}, "on_each_pair's_order": {"agree": 6, "disagree": 0, "too_close_to_tell": 22}, "mean_difference": 0.625, "mean_absolute_difference_as_percent_of_the_mean_size": null, "mean_absolute_difference_in_changes_between_members_as_percent_of_their_mean_size": null}}}, {"quantity": "the lattice's mean linear strain over the dopants' density, in Å³", "methods_and_checks": [{"for": ["Be", "B", "C", "N", "O", "Mg", "Al", "Si", "S", "Ti", "V", "Zn", "Ga", "Cd", "In", "Sn", "Tl", "Pb"], "about": "r²SCAN in VASP 6.6.1 (our patched build): the stress of an ordered supercell, relaxed at the undoped lattice, over the host's stiffness. Against measured lattices, for 17 dopants in Si, Ge, diamond, GaAs, GaSb and two oxides, the median error in the strain over the dopants' density was 0.25 Å³, or 9%, with every sign right, which passed our check. In those oxides, Nb's in SrTiO₃ was 1% too large, and Sn's in In₂O₃ 37% too small. It has no layered host."}, {"for": ["P", "As", "Se", "Sb", "Te", "Bi"], "about": "r²SCAN in VASP 6.6.1 (our patched build): the stress of an ordered supercell, relaxed at the undoped lattice, over the host's stiffness. Against measured lattices, for 17 dopants in Si, Ge, diamond, GaAs, GaSb and two oxides, the median error in the strain over the dopants' density was 0.25 Å³, or 9%, with every sign right, which passed our check. In those oxides, Nb's in SrTiO₃ was 1% too large, and Sn's in In₂O₃ 37% too small. It has no layered host. "}], "members": [{"member": "Be", "note": "In r²SCAN and TASK the undoped host has a valley further into the gap than the edge that is followed.", "r²SCAN": -3.8}, {"member": "B", "note": "In r²SCAN and TASK the undoped host has a valley further into the gap than the edge that is followed.", "r²SCAN": -7.32}, {"member": "C", "note": "In r²SCAN, TASK and LAK other states lie between the host's edges, so the cell's own gap is narrower. In r²SCAN and TASK the undoped host has a valley further into the gap than the edge that is followed.", "r²SCAN": -8.42}, {"member": "N", "note": "In r²SCAN and TASK a band edge isn't well defined. In r²SCAN and TASK the undoped host has a valley further into the gap than the edge that is followed.", "r²SCAN": -6.96}, {"member": "O", "note": "It lowers its site's symmetry to the point group mm2. Another site or form lies close, and the other methods might prefer it. In r²SCAN, TASK and LAK its carriers are neither clearly free nor clearly bound. In r²SCAN and TASK a band edge isn't well defined. In LAK other states lie between the host's edges, so the cell's own gap is narrower. In r²SCAN and TASK the undoped host has a valley further into the gap than the edge that is followed.", "r²SCAN": -4.0}, {"member": "Mg", "note": "In r²SCAN and TASK the undoped host has a valley further into the gap than the edge that is followed. In r²SCAN and TASK it mixes so much with the band that its mass is rough.", "r²SCAN": 3.26}, {"member": "Al", "note": "In r²SCAN and TASK the undoped host has a valley further into the gap than the edge that is followed.", "r²SCAN": 0.68}, {"member": "Si", "note": "In r²SCAN and TASK other states lie between the host's edges, so the cell's own gap is narrower. In HSE06, r²SCAN and TASK the undoped host has a valley further into the gap than the edge that is followed.", "r²SCAN": -1.07}, {"member": "P", "note": "In HSE06, r²SCAN, TASK and LAK its effect on the Fermi level is uncertain. In HSE06, r²SCAN and TASK the undoped host has a valley further into the gap than the edge that is followed. In HSE06 and LAK it mixes so much with the band that its mass is rough.", "r²SCAN": 1.09}, {"member": "S", "note": "In HSE06, r²SCAN, TASK and LAK its carriers are neither clearly free nor clearly bound. In HSE06 and LAK a band edge isn't well defined. In HSE06, r²SCAN and TASK the undoped host has a valley further into the gap than the edge that is followed.", "r²SCAN": 2.72}, {"member": "Ti", "note": "In HSE06, r²SCAN, TASK and LAK other states lie between the host's edges, so the cell's own gap is narrower. In HSE06, r²SCAN and TASK the undoped host has a valley further into the gap than the edge that is followed.", "r²SCAN": 2.44}, {"member": "V", "note": "In r²SCAN, TASK and LAK it has a moment. In r²SCAN and TASK the undoped host has a valley further into the gap than the edge that is followed.", "r²SCAN": 1.37}, {"member": "Zn", "note": "In r²SCAN and TASK the undoped host has a valley further into the gap than the edge that is followed. In r²SCAN, TASK and LAK it mixes so much with the band that its mass is rough.", "r²SCAN": -0.16}, {"member": "Ga", "note": "In r²SCAN and TASK the undoped host has a valley further into the gap than the edge that is followed.", "r²SCAN": 0.03}, {"member": "As", "note": "In HSE06, r²SCAN, TASK and LAK its effect on the Fermi level is uncertain. In HSE06, r²SCAN and TASK the undoped host has a valley further into the gap than the edge that is followed.", "r²SCAN": 2.89}, {"member": "Se", "note": "In r²SCAN, TASK and LAK its carriers are neither clearly free nor clearly bound. In LAK a band edge isn't well defined. In r²SCAN and TASK the undoped host has a valley further into the gap than the edge that is followed.", "r²SCAN": 4.55}, {"member": "Cd", "note": "In LAK its carriers are neither clearly free nor clearly bound. In LAK a band edge isn't well defined. In r²SCAN and TASK the undoped host has a valley further into the gap than the edge that is followed.", "r²SCAN": 3.32}, {"member": "In", "note": "In r²SCAN and TASK the undoped host has a valley further into the gap than the edge that is followed.", "r²SCAN": 3.71}, {"member": "Sn", "note": "In HSE06, r²SCAN and TASK other states lie between the host's edges, so the cell's own gap is narrower. In HSE06, r²SCAN and TASK the undoped host has a valley further into the gap than the edge that is followed.", "r²SCAN": 3.68}, {"member": "Sb", "note": "In HSE06, r²SCAN and TASK the undoped host has a valley further into the gap than the edge that is followed.", "r²SCAN": 6.49}, {"member": "Te", "note": "In r²SCAN, TASK and LAK its carriers are neither clearly free nor clearly bound. In HSE06 its free carriers couldn't be counted reliably. In HSE06, r²SCAN and TASK the undoped host has a valley further into the gap than the edge that is followed.", "r²SCAN": 8.35}, {"member": "Tl", "note": "In r²SCAN and TASK the undoped host has a valley further into the gap than the edge that is followed.", "r²SCAN": 4.41}, {"member": "Pb", "note": "In HSE06, r²SCAN and TASK other states lie between the host's edges, so the cell's own gap is narrower. In HSE06, r²SCAN and TASK the undoped host has a valley further into the gap than the edge that is followed.", "r²SCAN": 5.08}, {"member": "Bi", "note": "In HSE06, r²SCAN and TASK the undoped host has a valley further into the gap than the edge that is followed. In LAK it mixes so much with the band that its mass is rough.", "r²SCAN": 7.99}]}, {"quantity": "the scattering potential for holes, in eV Å³", "methods_and_checks": ["Plane-wave PAW calculations in VASP 6.6.1 (our patched build) of ordered supercells with the undoped lattice, on r²SCAN's structures (with rVV10 in a layered host), with no spin–orbit coupling. Our own script unfolds their bands onto the host's. The array folds host states near the valence edge onto each other, and the dopant's self-consistent potential mixes them. The scattering potential is the root-mean-square matrix element between those that first become nearly level, about 0.28 eV from the edge and 0.48 Å⁻¹ apart, times the cell's volume. Where a second band is nearly level at the same wavevector, the mean includes the element with it too, which may be zero by symmetry. In the Born approximation the rate of scattering between them goes as its square. It isn't a mobility, and says nothing of scattering between other states. It's left out where the dopant mixes them strongly with further levels. It hasn't been checked against measurements."], "members": [{"member": "Be", "note": "In r²SCAN and TASK the undoped host has a valley further into the gap than the edge that is followed.", "r²SCAN": 71.0, "TASK": 73.0, "LAK": 73.0}, {"member": "B", "note": "In r²SCAN and TASK the undoped host has a valley further into the gap than the edge that is followed.", "r²SCAN": 16.0, "TASK": 18.0, "LAK": 16.0}, {"member": "O", "note": "It lowers its site's symmetry to the point group mm2. Another site or form lies close, and the other methods might prefer it. In r²SCAN, TASK and LAK its carriers are neither clearly free nor clearly bound. In r²SCAN and TASK a band edge isn't well defined. In LAK other states lie between the host's edges, so the cell's own gap is narrower. In r²SCAN and TASK the undoped host has a valley further into the gap than the edge that is followed.", "LAK": 82.0}, {"member": "Al", "note": "In r²SCAN and TASK the undoped host has a valley further into the gap than the edge that is followed.", "r²SCAN": 43.0, "TASK": 42.0, "LAK": 42.0}, {"member": "V", "note": "In r²SCAN, TASK and LAK it has a moment. In r²SCAN and TASK the undoped host has a valley further into the gap than the edge that is followed.", "r²SCAN": 56.0, "TASK": 65.0, "LAK": 48.0}, {"member": "Zn", "note": "In r²SCAN and TASK the undoped host has a valley further into the gap than the edge that is followed. In r²SCAN, TASK and LAK it mixes so much with the band that its mass is rough.", "r²SCAN": 110.0}, {"member": "Ga", "note": "In r²SCAN and TASK the undoped host has a valley further into the gap than the edge that is followed.", "r²SCAN": 50.0, "TASK": 50.0, "LAK": 51.0}, {"member": "In", "note": "In r²SCAN and TASK the undoped host has a valley further into the gap than the edge that is followed.", "r²SCAN": 81.0, "TASK": 82.0, "LAK": 81.0}, {"member": "Tl", "note": "In r²SCAN and TASK the undoped host has a valley further into the gap than the edge that is followed.", "r²SCAN": 100.0, "TASK": 100.0}], "agreement": {"margin": 10.0, "all methods": {"on_each_member's_sign": {"agree": 7, "disagree": 0}, "on_each_pair's_order": {"agree": 16, "disagree": 0, "too_close_to_tell": 5}}, "TASK against r²SCAN": {"on_each_member's_sign": {"agree": 7, "disagree": 0}, "on_each_pair's_order": {"agree": 17, "disagree": 0, "too_close_to_tell": 4}, "mean_difference": 1.86, "mean_absolute_difference_as_percent_of_the_mean_size": 3.6, "mean_absolute_difference_in_changes_between_members_as_percent_of_their_mean_size": 10.3}, "LAK against r²SCAN": {"on_each_member's_sign": {"agree": 6, "disagree": 0}, "on_each_pair's_order": {"agree": 11, "disagree": 0, "too_close_to_tell": 4}, "mean_difference": -1.0, "mean_absolute_difference_as_percent_of_the_mean_size": 3.8, "mean_absolute_difference_in_changes_between_members_as_percent_of_their_mean_size": 13.5}}}, {"quantity": "the scattering potential for electrons, in eV Å³", "methods_and_checks": ["Plane-wave PAW calculations in VASP 6.6.1 (our patched build) of ordered supercells with the undoped lattice, on r²SCAN's structures (with rVV10 in a layered host), with no spin–orbit coupling. Our own script unfolds their bands onto the host's. The array folds host states near the conduction edge onto each other, and the dopant's self-consistent potential mixes them. The scattering potential is the root-mean-square matrix element between those that first become nearly level, about 0.02 eV from the edge and 0.96 Å⁻¹ apart, times the cell's volume. Where a second band is nearly level at the same wavevector, the mean includes the element with it too, which may be zero by symmetry. In the Born approximation the rate of scattering between them goes as its square. It isn't a mobility, and says nothing of scattering between other states. It's left out where the dopant mixes them strongly with further levels. It hasn't been checked against measurements."], "members": [{"member": "Si", "note": "In r²SCAN and TASK other states lie between the host's edges, so the cell's own gap is narrower. In HSE06, r²SCAN and TASK the undoped host has a valley further into the gap than the edge that is followed.", "HSE06": 14.0, "r²SCAN": 15.0, "TASK": 20.0, "LAK": 14.0}, {"member": "P", "note": "In HSE06, r²SCAN, TASK and LAK its effect on the Fermi level is uncertain. In HSE06, r²SCAN and TASK the undoped host has a valley further into the gap than the edge that is followed. In HSE06 and LAK it mixes so much with the band that its mass is rough.", "HSE06": 160.0, "r²SCAN": 150.0, "TASK": 150.0, "LAK": 160.0}, {"member": "Ti", "note": "In HSE06, r²SCAN, TASK and LAK other states lie between the host's edges, so the cell's own gap is narrower. In HSE06, r²SCAN and TASK the undoped host has a valley further into the gap than the edge that is followed.", "HSE06": 90.0, "r²SCAN": 88.0, "TASK": 87.0, "LAK": 83.0}, {"member": "As", "note": "In HSE06, r²SCAN, TASK and LAK its effect on the Fermi level is uncertain. In HSE06, r²SCAN and TASK the undoped host has a valley further into the gap than the edge that is followed.", "HSE06": 160.0, "r²SCAN": 140.0, "TASK": 150.0, "LAK": 150.0}, {"member": "Sn", "note": "In HSE06, r²SCAN and TASK other states lie between the host's edges, so the cell's own gap is narrower. In HSE06, r²SCAN and TASK the undoped host has a valley further into the gap than the edge that is followed.", "HSE06": 54.0, "r²SCAN": 52.0, "TASK": 53.0, "LAK": 51.0}, {"member": "Sb", "note": "In HSE06, r²SCAN and TASK the undoped host has a valley further into the gap than the edge that is followed.", "HSE06": 2.0, "r²SCAN": 3.0, "LAK": 4.0}, {"member": "Pb", "note": "In HSE06, r²SCAN and TASK other states lie between the host's edges, so the cell's own gap is narrower. In HSE06, r²SCAN and TASK the undoped host has a valley further into the gap than the edge that is followed.", "HSE06": 41.0, "r²SCAN": 39.0, "TASK": 38.0, "LAK": 35.0}, {"member": "Bi", "note": "In HSE06, r²SCAN and TASK the undoped host has a valley further into the gap than the edge that is followed. In LAK it mixes so much with the band that its mass is rough.", "HSE06": 42.0, "r²SCAN": 34.0, "TASK": 51.0, "LAK": 57.0}], "agreement": {"margin": 10.0, "all methods": {"on_each_member's_sign": {"agree": 7, "disagree": 0, "too_close_to_tell": 1}, "on_each_pair's_order": {"agree": 24, "disagree": 0, "too_close_to_tell": 4}}, "r²SCAN against HSE06": {"on_each_member's_sign": {"agree": 7, "disagree": 0, "too_close_to_tell": 1}, "on_each_pair's_order": {"agree": 26, "disagree": 0, "too_close_to_tell": 2}, "mean_difference": -5.25, "mean_absolute_difference_as_percent_of_the_mean_size": 8.2, "mean_absolute_difference_in_changes_between_members_as_percent_of_their_mean_size": 11.0}, "LAK against HSE06": {"on_each_member's_sign": {"agree": 7, "disagree": 0, "too_close_to_tell": 1}, "on_each_pair's_order": {"agree": 24, "disagree": 0, "too_close_to_tell": 4}, "mean_difference": -1.12, "mean_absolute_difference_as_percent_of_the_mean_size": 7.6, "mean_absolute_difference_in_changes_between_members_as_percent_of_their_mean_size": 12.1}, "TASK against HSE06": {"on_each_member's_sign": {"agree": 7, "disagree": 0}, "on_each_pair's_order": {"agree": 18, "disagree": 0, "too_close_to_tell": 3}, "mean_difference": -1.71, "mean_absolute_difference_as_percent_of_the_mean_size": 7.5, "mean_absolute_difference_in_changes_between_members_as_percent_of_their_mean_size": 12.6}}}, {"quantity": "the Fermi level's depth into the conduction band, in eV", "methods_and_checks": ["Plane-wave PAW calculations in VASP 6.6.1 (our patched build) of ordered supercells with the undoped lattice, on r²SCAN's structures (with rVV10 in a layered host), with no spin–orbit coupling. Our own script unfolds their bands onto the host's. The rise of the absorption edge, or of the Fermi level over the valence edge, missed our check: for 10 donors in oxides and GaN, HSE06's was always above the measured one, by a median of 0.24 eV, or 82%, and the meta-GGAs' by 0.23 to 0.29 eV. It had the right order in 39 of the 41 pairs of one lab's samples that differ by over 0.05 eV. Between two shapes of cell, for 120 donors and acceptors in r²SCAN, the dopant's effect on the Fermi level differed by a median of 0.006 eV (2% of its depth), and for one in ten by over 0.04 eV (9%). Its effect on the mass differed by under 4% of the mass for nine in ten."], "members": [{"member": "P", "note": "In HSE06, r²SCAN, TASK and LAK its effect on the Fermi level is uncertain. In HSE06, r²SCAN and TASK the undoped host has a valley further into the gap than the edge that is followed. In HSE06 and LAK it mixes so much with the band that its mass is rough.", "HSE06": 0.271, "r²SCAN": 0.294, "TASK": 0.279, "LAK": 0.245}, {"member": "As", "note": "In HSE06, r²SCAN, TASK and LAK its effect on the Fermi level is uncertain. In HSE06, r²SCAN and TASK the undoped host has a valley further into the gap than the edge that is followed.", "HSE06": 0.298, "r²SCAN": 0.294, "TASK": 0.277, "LAK": 0.274}, {"member": "Sb", "note": "In HSE06, r²SCAN and TASK the undoped host has a valley further into the gap than the edge that is followed.", "HSE06": 0.293, "r²SCAN": 0.29, "TASK": 0.274, "LAK": 0.27}, {"member": "Bi", "note": "In HSE06, r²SCAN and TASK the undoped host has a valley further into the gap than the edge that is followed. In LAK it mixes so much with the band that its mass is rough.", "HSE06": 0.285, "r²SCAN": 0.292, "TASK": 0.275, "LAK": 0.255}], "agreement": {"margin": 0.03, "all methods": {"on_each_member's_sign": {"agree": 4, "disagree": 0}, "on_each_pair's_order": {"agree": 0, "disagree": 0, "too_close_to_tell": 6}}, "r²SCAN against HSE06": {"on_each_member's_sign": {"agree": 4, "disagree": 0}, "on_each_pair's_order": {"agree": 0, "disagree": 0, "too_close_to_tell": 6}, "mean_difference": 0.00575, "mean_absolute_difference_as_percent_of_the_mean_size": 3.2, "mean_absolute_difference_in_changes_between_members_as_percent_of_their_mean_size": null}, "TASK against HSE06": {"on_each_member's_sign": {"agree": 4, "disagree": 0}, "on_each_pair's_order": {"agree": 0, "disagree": 0, "too_close_to_tell": 6}, "mean_difference": -0.0105, "mean_absolute_difference_as_percent_of_the_mean_size": 5.1, "mean_absolute_difference_in_changes_between_members_as_percent_of_their_mean_size": null}, "LAK against HSE06": {"on_each_member's_sign": {"agree": 4, "disagree": 0}, "on_each_pair's_order": {"agree": 0, "disagree": 0, "too_close_to_tell": 6}, "mean_difference": -0.0257, "mean_absolute_difference_as_percent_of_the_mean_size": 9.0, "mean_absolute_difference_in_changes_between_members_as_percent_of_their_mean_size": null}}}, {"quantity": "the electrons' optical mass, in free electron masses", "methods_and_checks": ["Plane-wave PAW calculations in VASP 6.6.1 (our patched build) of ordered supercells with the undoped lattice, on r²SCAN's structures (with rVV10 in a layered host), with no spin–orbit coupling. Our own script unfolds their bands onto the host's. The masses missed our check against measured plasma energies: for 10 pairs of host and dopant, HSE06's median error was 32%, and the meta-GGAs' 19 to 34%. In HSE06, Mo in In₂O₃ got no mass, and counts as a miss. P in Ge was within 1%, Sn in In₂O₃ about 10% too light, C in GaAs 45% too heavy, and Nb in SrTiO₃ 65% too light. Two labs' masses for Al in ZnO themselves differ by a factor of 1.8. Between two shapes of cell, for 120 donors and acceptors in r²SCAN, the dopant's effect on the Fermi level differed by a median of 0.006 eV (2% of its depth), and for one in ten by over 0.04 eV (9%). Its effect on the mass differed by under 4% of the mass for nine in ten."], "members": [{"member": "P", "note": "In HSE06, r²SCAN, TASK and LAK its effect on the Fermi level is uncertain. In HSE06, r²SCAN and TASK the undoped host has a valley further into the gap than the edge that is followed. In HSE06 and LAK it mixes so much with the band that its mass is rough.", "HSE06": 0.151, "r²SCAN": 0.147, "TASK": 0.154, "LAK": 0.166}, {"member": "As", "note": "In HSE06, r²SCAN, TASK and LAK its effect on the Fermi level is uncertain. In HSE06, r²SCAN and TASK the undoped host has a valley further into the gap than the edge that is followed.", "HSE06": 0.142, "r²SCAN": 0.141, "TASK": 0.145, "LAK": 0.155}, {"member": "Sb", "note": "In HSE06, r²SCAN and TASK the undoped host has a valley further into the gap than the edge that is followed.", "HSE06": 0.145, "r²SCAN": 0.145, "TASK": 0.149, "LAK": 0.158}, {"member": "Bi", "note": "In HSE06, r²SCAN and TASK the undoped host has a valley further into the gap than the edge that is followed. In LAK it mixes so much with the band that its mass is rough.", "HSE06": 0.148, "r²SCAN": 0.148, "TASK": 0.156, "LAK": 0.166}], "agreement": {"margin": 0.01, "all methods": {"on_each_member's_sign": {"agree": 4, "disagree": 0}, "on_each_pair's_order": {"agree": 0, "disagree": 0, "too_close_to_tell": 6}}, "r²SCAN against HSE06": {"on_each_member's_sign": {"agree": 4, "disagree": 0}, "on_each_pair's_order": {"agree": 0, "disagree": 0, "too_close_to_tell": 6}, "mean_difference": -0.00125, "mean_absolute_difference_as_percent_of_the_mean_size": 0.9, "mean_absolute_difference_in_changes_between_members_as_percent_of_their_mean_size": null}, "TASK against HSE06": {"on_each_member's_sign": {"agree": 4, "disagree": 0}, "on_each_pair's_order": {"agree": 0, "disagree": 0, "too_close_to_tell": 6}, "mean_difference": 0.0045, "mean_absolute_difference_as_percent_of_the_mean_size": 3.1, "mean_absolute_difference_in_changes_between_members_as_percent_of_their_mean_size": null}, "LAK against HSE06": {"on_each_member's_sign": {"agree": 4, "disagree": 0}, "on_each_pair's_order": {"agree": 0, "disagree": 0, "too_close_to_tell": 6}, "mean_difference": 0.0148, "mean_absolute_difference_as_percent_of_the_mean_size": 10.1, "mean_absolute_difference_in_changes_between_members_as_percent_of_their_mean_size": null}}}, {"quantity": "the electrons' optical mass over that of the undoped host's rigid bands with as many, less one, in %", "methods_and_checks": ["Plane-wave PAW calculations in VASP 6.6.1 (our patched build) of ordered supercells with the undoped lattice, on r²SCAN's structures (with rVV10 in a layered host), with no spin–orbit coupling. Our own script unfolds their bands onto the host's. Between two shapes of cell, for 120 donors and acceptors in r²SCAN, the dopant's effect on the Fermi level differed by a median of 0.006 eV (2% of its depth), and for one in ten by over 0.04 eV (9%). Its effect on the mass differed by under 4% of the mass for nine in ten."], "members": [{"member": "P", "note": "In HSE06, r²SCAN, TASK and LAK its effect on the Fermi level is uncertain. In HSE06, r²SCAN and TASK the undoped host has a valley further into the gap than the edge that is followed. In HSE06 and LAK it mixes so much with the band that its mass is rough.", "HSE06": 4.0, "r²SCAN": 2.0, "TASK": 4.0, "LAK": 6.0}, {"member": "As", "note": "In HSE06, r²SCAN, TASK and LAK its effect on the Fermi level is uncertain. In HSE06, r²SCAN and TASK the undoped host has a valley further into the gap than the edge that is followed.", "HSE06": -2.0, "r²SCAN": -2.0, "TASK": -3.0, "LAK": -1.0}, {"member": "Sb", "note": "In HSE06, r²SCAN and TASK the undoped host has a valley further into the gap than the edge that is followed.", "HSE06": 0.0, "r²SCAN": 0.0, "TASK": 0.0, "LAK": 1.0}, {"member": "Bi", "note": "In HSE06, r²SCAN and TASK the undoped host has a valley further into the gap than the edge that is followed. In LAK it mixes so much with the band that its mass is rough.", "HSE06": 2.0, "r²SCAN": 3.0, "TASK": 5.0, "LAK": 6.0}], "agreement": {"margin": 8.0, "all methods": {"on_each_member's_sign": {"agree": 0, "disagree": 0, "too_close_to_tell": 4}, "on_each_pair's_order": {"agree": 0, "disagree": 0, "too_close_to_tell": 6}}, "r²SCAN against HSE06": {"on_each_member's_sign": {"agree": 0, "disagree": 0, "too_close_to_tell": 4}, "on_each_pair's_order": {"agree": 0, "disagree": 0, "too_close_to_tell": 6}, "mean_difference": -0.25, "mean_absolute_difference_as_percent_of_the_mean_size": null, "mean_absolute_difference_in_changes_between_members_as_percent_of_their_mean_size": null}, "TASK against HSE06": {"on_each_member's_sign": {"agree": 0, "disagree": 0, "too_close_to_tell": 4}, "on_each_pair's_order": {"agree": 0, "disagree": 0, "too_close_to_tell": 6}, "mean_difference": 0.5, "mean_absolute_difference_as_percent_of_the_mean_size": null, "mean_absolute_difference_in_changes_between_members_as_percent_of_their_mean_size": null}, "LAK against HSE06": {"on_each_member's_sign": {"agree": 0, "disagree": 0, "too_close_to_tell": 4}, "on_each_pair's_order": {"agree": 0, "disagree": 0, "too_close_to_tell": 6}, "mean_difference": 2.0, "mean_absolute_difference_as_percent_of_the_mean_size": null, "mean_absolute_difference_in_changes_between_members_as_percent_of_their_mean_size": null}}}, {"quantity": "the rise of the vertical absorption edge with electrons, at the undoped lattice, in eV", "methods_and_checks": ["Plane-wave PAW calculations in VASP 6.6.1 (our patched build) of ordered supercells with the undoped lattice, on r²SCAN's structures (with rVV10 in a layered host), with no spin–orbit coupling. Our own script unfolds their bands onto the host's. None of these functionals has the carriers' dynamical screening, which narrows a real doped crystal's gap, and only the hybrid has part of their exchange. The rise of the absorption edge, or of the Fermi level over the valence edge, missed our check: for 10 donors in oxides and GaN, HSE06's was always above the measured one, by a median of 0.24 eV, or 82%, and the meta-GGAs' by 0.23 to 0.29 eV. It had the right order in 39 of the 41 pairs of one lab's samples that differ by over 0.05 eV."], "members": [{"member": "P", "note": "In HSE06, r²SCAN, TASK and LAK its effect on the Fermi level is uncertain. In HSE06, r²SCAN and TASK the undoped host has a valley further into the gap than the edge that is followed. In HSE06 and LAK it mixes so much with the band that its mass is rough.", "HSE06": 0.278, "r²SCAN": 0.338, "TASK": 0.336, "LAK": 0.191}, {"member": "As", "note": "In HSE06, r²SCAN, TASK and LAK its effect on the Fermi level is uncertain. In HSE06, r²SCAN and TASK the undoped host has a valley further into the gap than the edge that is followed.", "HSE06": 0.308, "r²SCAN": 0.341, "TASK": 0.34, "LAK": 0.224}, {"member": "Sb", "note": "In HSE06, r²SCAN and TASK the undoped host has a valley further into the gap than the edge that is followed.", "HSE06": 0.322, "r²SCAN": 0.357, "TASK": 0.356, "LAK": 0.237}, {"member": "Bi", "note": "In HSE06, r²SCAN and TASK the undoped host has a valley further into the gap than the edge that is followed. In LAK it mixes so much with the band that its mass is rough.", "HSE06": 0.292, "r²SCAN": 0.338, "TASK": 0.33, "LAK": 0.197}], "agreement": {"margin": 0.03, "all methods": {"on_each_member's_sign": {"agree": 4, "disagree": 0}, "on_each_pair's_order": {"agree": 0, "disagree": 0, "too_close_to_tell": 6}}, "r²SCAN against HSE06": {"on_each_member's_sign": {"agree": 4, "disagree": 0}, "on_each_pair's_order": {"agree": 0, "disagree": 0, "too_close_to_tell": 6}, "mean_difference": 0.0435, "mean_absolute_difference_as_percent_of_the_mean_size": 14.5, "mean_absolute_difference_in_changes_between_members_as_percent_of_their_mean_size": null}, "TASK against HSE06": {"on_each_member's_sign": {"agree": 4, "disagree": 0}, "on_each_pair's_order": {"agree": 0, "disagree": 0, "too_close_to_tell": 6}, "mean_difference": 0.0405, "mean_absolute_difference_as_percent_of_the_mean_size": 13.5, "mean_absolute_difference_in_changes_between_members_as_percent_of_their_mean_size": null}, "LAK against HSE06": {"on_each_member's_sign": {"agree": 4, "disagree": 0}, "on_each_pair's_order": {"agree": 1, "disagree": 0, "too_close_to_tell": 5}, "mean_difference": -0.0877, "mean_absolute_difference_as_percent_of_the_mean_size": 29.2, "mean_absolute_difference_in_changes_between_members_as_percent_of_their_mean_size": null}}}]}